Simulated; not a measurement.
{"formula": "V2Rh9Zn", "space_group": "P4/mmm", "property": "electric field gradients and quadrupole couplings", "method": {"name": "r²SCAN", "program": "dft", "known_error": "In our tests on 74 crystals, 83 quadrupole couplings of various elements lay typically 10% from the measured ones, and within 25% four times in five, though small ones can be far off."}, "notes": ["The gradients are for atoms at rest. Vzz is the tensor's principal value of largest size. A coupling is the size of eQVzz/h, for the isotope's tabulated quadrupole moment Q (Stone, IAEA, INDC(NDS)-0833, 2021). A site's number counts its element's sites in the structure's order."], "caution": "Some of these results are doubtful; see the notes after them.", "values": {"sites": {"V": {"Vzz_1e21_V_per_m2": 0.29, "asymmetry": 0.0, "Vzz_axis": "along c", "isotope": "51V", "quadrupole_coupling_size_MHz": 0.362, "highest_NQR_line_MHz": 0.078}, "Rh1": {"Vzz_1e21_V_per_m2": -2.16, "asymmetry": 0.0}, "Rh2": {"Vzz_1e21_V_per_m2": -2.76, "asymmetry": 0.08}, "Rh3": {"Vzz_1e21_V_per_m2": -3.23, "asymmetry": 0.0}, "Rh4": {"Vzz_1e21_V_per_m2": -2.8, "asymmetry": 0.86}, "Zn": {"Vzz_1e21_V_per_m2": 1.41, "asymmetry": 0.0, "isotope": "67Zn", "quadrupole_coupling_size_MHz": 4.15, "highest_NQR_line_MHz": 1.24}}}, "structure": {"cell": {"a": 3.78, "c": 11.358}, "sites": [["V", "2g", 0, 0, 0.328], ["Rh", "1c", 0.5, 0.5, 0], ["Rh", "2e", 0, 0.5, 0.5], ["Rh", "2h", 0.5, 0.5, 0.3364], ["Rh", "4i", 0, 0.5, 0.173], ["Zn", "1a", 0, 0, 0]], "relaxed_in": "r²SCAN", "starting_structure": "a calculated one from the Alexandria database"}, "ground_state": {"method": "r²SCAN", "program": "dft", "energy_above_hull_meV_per_atom": 15, "magnetic_order": "none"}, "notes_on_the_results": {"notes": ["By Löwdin's projections, V's d orbitals hold 3.78 electrons, and dxy + dx²−y² − (dxz + dyz)/2 − dz² is +0.03, with z along the axis of Vzz. These counts move charge from anions to cations, so they compare only between sites with like neighbours, and to about 0.03 electron. A positive imbalance makes Vzz more positive, but uneven p orbitals, which aren't counted, often outweigh it.", "At Rh1, Rh2, Rh3, Rh4 and Zn, a coarser mesh of k-points may change the gradient by up to a quarter, or by 0.04 × 10²¹ V/m² where it is small.", "Where the asymmetry is near 1, Vzz's sign and axis say little."]}, "run_times": {"this_property": ["r²SCAN single point with electric field gradients (12 atoms, 1,152 k-points): 10 s on 16 vCPUs (AMD EPYC).", "r²SCAN single point with electric field gradients (12 atoms, 486 k-points): 23 s on 4 vCPUs (AMD EPYC).", "r²SCAN single point (12 atoms, 486 k-points): 31 s on 4 vCPUs (AMD EPYC).", "Together these used 6.3 vCPU-minutes."]}}